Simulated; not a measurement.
{"formula": "CaWB3", "space_group": "P2_1/m", "property": "electric field gradients and quadrupole couplings", "method": {"name": "r²SCAN", "program": "dft", "known_error": "In our tests on 74 crystals, 83 quadrupole couplings of various elements lay typically 10% from the measured ones, and within 25% four times in five, though small ones can be far off."}, "notes": ["The gradients are for atoms at rest. Vzz is the tensor's principal value of largest size. A coupling is the size of eQVzz/h, for the isotope's tabulated quadrupole moment Q (Stone, IAEA, INDC(NDS)-0833, 2021). A site's number counts its element's sites in the structure's order.", "Spin–orbit coupling is left out, which can move the gradients at and beside W. In our tests it moved some heavy elements' by next to nothing, and Bi's in Bi₂Se₃ by over half.", "We haven't compared a gradient at W with measurement, so the known error doesn't cover it."], "caution": "Some of these results are doubtful; see the notes after them.", "values": {"sites": {"Ca": {"Vzz_1e21_V_per_m2": -2.81, "asymmetry": 0.09, "isotope": "43Ca", "quadrupole_coupling_size_MHz": 2.77, "highest_NQR_line_MHz": 0.593}, "W": {"Vzz_1e21_V_per_m2": -13.5, "asymmetry": 0.92}, "B1": {"Vzz_1e21_V_per_m2": 1.41, "asymmetry": 0.19, "Vzz_axis": "at 72° to its shortest bond (to B)", "isotope": "11B", "quadrupole_coupling_size_MHz": 1.38, "highest_NQR_line_MHz": 0.695}, "B2": {"Vzz_1e21_V_per_m2": -0.25, "asymmetry": 0.3, "Vzz_axis": "at 26° to its shortest bond (to B)", "isotope": "11B", "quadrupole_coupling_size_MHz": 0.243, "highest_NQR_line_MHz": 0.123}, "B3": {"Vzz_1e21_V_per_m2": -0.25, "asymmetry": 0.76, "Vzz_axis": "at 25° to its shortest bond (to B)", "isotope": "11B", "quadrupole_coupling_size_MHz": 0.247, "highest_NQR_line_MHz": 0.135}}}, "structure": {"cell": {"a": 5.491, "b": 3.09, "c": 6.927, "beta": 103.09}, "sites": [["Ca", "2e", 0.1682, 0.25, 0.2053], ["W", "2e", 0.3158, 0.25, 0.716], ["B", "2e", 0.5691, 0.25, 0.0331], ["B", "2e", 0.5887, 0.25, 0.5097], ["B", "2e", 0.9171, 0.25, 0.5099]], "relaxed_in": "r²SCAN", "starting_structure": "a guess, made by putting other elements into another crystal's structure, and relaxing or resizing it with learned potentials"}, "ground_state": {"method": "r²SCAN", "program": "dft", "energy_above_hull_meV_per_atom": 0, "magnetic_order": "none"}, "notes_on_the_results": {"notes": ["By Löwdin's projections, B1's p orbital along the axis of Vzz holds 0.81 electrons, and the two across it 0.92 each on average; B2's p orbital along the axis of Vzz holds 0.88 electrons, and the two across it 0.85 each on average; B3's p orbital along the axis of Vzz holds 0.89 electrons, and the two across it 0.86 each on average. These counts move charge from anions to cations, so they compare only between sites with like neighbours, and to about 0.03 electron. In our tests an imbalance of under 0.2 electron followed the gradient poorly.", "At Ca and W, a coarser mesh of k-points may change the gradient by up to a quarter, or by 0.04 × 10²¹ V/m² where it is small.", "Where the asymmetry is near 1, Vzz's sign and axis say little."]}, "run_times": {"this_property": ["r²SCAN single point with electric field gradients, 2 runs (10 atoms): 12 s (1,620 k-points) and 29 s (3,366 k-points) on 16 vCPUs (AMD EPYC).", "r²SCAN single point (10 atoms, 780 k-points): 10 s on 16 vCPUs (AMD EPYC).", "Together these used 14 vCPU-minutes."]}}